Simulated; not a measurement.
{"formula": "MnAu3", "space_group": "I4/mmm", "property": "electric field gradients and quadrupole couplings", "method": {"name": "r²SCAN", "program": "dft", "known_error": "In our tests on 74 crystals, none a known magnet or with a U, 83 quadrupole couplings lay typically 10% from the measured ones, but small ones can be far off, and in four salts with nearly degenerate d orbitals Fe's Mössbauer splittings were mostly 1.6 to 3 times too large."}, "notes": ["Spin–orbit coupling is left out, which can move the gradients at and beside Au. In our tests it moved some heavy elements' by next to nothing, and Bi's in Bi₂Se₃ by over half.", "The gradients are those of the magnetic state, whose order, uneven filling of the orbitals or slight distortion can give a site a gradient or an asymmetry that the structure's symmetry forbids. An NQR line leaves out the hyperfine field of that order, which would split it.", "The remaining notes are on the crystal's structure and ground state.", "r²SCAN can give a metal moments that are too large, or that the real one lacks, and can choose the wrong order."], "caution": "Some of these results are doubtful; see the notes after them.", "structure": {"cell": {"a": 4.094, "c": 16.212}, "sites": [["Mn", "4e", 0, 0, 0.1271], ["Au", "4c", 0, 0.5, 0], ["Au", "4d", 0, 0.5, 0.25], ["Au", "4e", 0, 0, 0.3764]], "relaxed_in": "r²SCAN", "starting_structure": "a calculated one from the Alexandria database"}, "values": {"sites": null}, "ground_state": {"method": "r²SCAN", "program": "dft", "energy_above_hull_meV_per_atom": 20, "magnetic_order": "antiferromagnetic"}, "notes_on_the_results": {"notes": ["The gradients are for atoms at rest. Vzz is the tensor's principal value of largest size, in 10²¹ V/m², and η its asymmetry. C_Q is the size of eQVzz/h, for ¹⁹⁷Au, which has spin 3/2 and Q = +547 mb (Stone, IAEA, INDC(NDS)-0833, 2021). A site's number counts its element's sites in the structure's order. None is given as a value, since a gradient at Au didn't settle.", "At Au1, Vzz = −5.80 at right angles to c and η = 0.81, so ¹⁹⁷Au has C_Q = 76.7 MHz and its NQR line at 42.4 MHz.", "The gradient at Au2 didn't settle, since its Vzz of about +0.05 changes by 0.40 on a coarser mesh of k-points.", "At Au3, Vzz = −6.51 along c and η = 0, so ¹⁹⁷Au has C_Q = 86.1 MHz and its NQR line at 43.0 MHz.", "By Löwdin's projections, Au1's d orbitals hold 9.74 electrons, and dxy + dx²−y² − (dxz + dyz)/2 − dz² is 0.00, with z along the axis of Vzz; Au3's d orbitals hold 9.75 electrons, and dxy + dx²−y² − (dxz + dyz)/2 − dz² is 0.00, with z along the axis of Vzz. These counts move charge from anions to cations, so they compare only between sites with like neighbours, and to about 0.03 electron. A positive imbalance makes Vzz more positive, but uneven p orbitals, which aren't counted, often outweigh it.", "Vzz at other sites: Mn +0.06.", "At another element's site that isn't called unsure, a coarser mesh of k-points may change the gradient by up to a quarter, or by 0.04 × 10²¹ V/m² where it is small.", "The remaining notes are on the crystal's structure and ground state.", "Another structure of this formula, one from OQMD in space group Pmmn, lies 10 meV per atom below the crystal."]}, "run_times": {"this_property": ["r²SCAN single point with electric field gradients, 2 runs (16 atoms, spin-polarised, 800 eV cutoff): 54 s (324 k-points) and 94 s (676 k-points) on 16 vCPUs (Intel Xeon).", "r²SCAN single point (16 atoms, 324 k-points, spin-polarised): 16 s on 16 vCPUs (AMD EPYC).", "Together these used 44 vCPU-minutes."]}}